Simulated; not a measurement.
{"material": "amorphous SiO₂/largely crystalline HfO₂ with an oxide layer of 50% Pa and 50% Ta, at 3.6×10¹⁴ cations/cm²", "family": "thinner and thicker dipole layers between amorphous silica and largely crystalline hafnia", "design": {"dopant": "Ta", "codopant": "Pa", "share": 50, "cations": 4}, "added_cations_1e14_per_cm2": {"Pa": 1.81, "Ta": 1.81}, "method": "Learned potentials made this structure. NEP89 quenched the two films, and PET-MAD relaxed them, and then, with every mass set to 25 u, melted the middle of the stack at 5000 K, held it at 3200 K for 4.5 ps, cooled it to 1400 K in 9 ps and then to 100 K, and relaxed it. r²SCAN at 500 eV (PAW, Γ point, dipole correction) then relaxed it for up to 12 steps, towards 0.12 eV/Å. Atoms tagged 0 stayed where the potentials put them, and those tagged 2 moved as one body. The undoped stacks' and crystalline oxides' values were calculated beforehand in the DFT code, with the same PAW files. A threshold shift is the vacuum step of a blank, which is the same stack with a layer of HfO₂, less this stack's. The blank's layer has as many cations as this one. What HSE06 adds to the blank is taken from a blank with eight. No cell was tested for whether bonds still join the silica to the hafnia.", "check_against_measurements": "At this dose the method failed its check. With La, Al and Y, mean shifts from the blank were 0.165 V off, where predicting no shift gives 0.166, though the three came out in the measured order. From the stack with no layer, which wasn't the check's zero, they were 0.05 V off. The measured values were interpolated or scaled from other doses, and the other elements and quantities are unchecked at this one. No measured shift was compared for Pa. Measured with Ta alone, in other stacks: about +0.1 V from a cap of unknown dose (Sato et al., VLSI Symposium 2008).", "limits": "There is no silicon channel, gate metal or fixed charge, and the layer was put at the interface by hand. The potentials have no explicit long-range electrostatics. PET-MAD's energies favour large dipoles more than r²SCAN's do, so it probably exaggerates differences between layers. The slab's free faces can set its gap. The melt's height is fixed by an assumed volume for each oxide, which the added thickness mostly repeats.", "note": "This is one small glass. Its step scatters from glass to glass by 0.6 to 1.2 V, depending on the layer, so only the mean of many is a prediction. A state's shares are as the DFT code divides it among the atoms, and another division would give other shares.", "zero_of_the_shifts": "The blank only adds HfO₂ to HfO₂, which should shift nothing, yet its vacuum step lies 0.21 ± 0.05 V from that of the stack with no layer, for an unknown cause. So the zero of these shifts is unsure by about that much, and those from the blank were mostly more negative than the measured ones.", "threshold_shift_of_all_cells_V": {"mean": -0.216, "standard_error": 0.064, "cells": 125, "mean_from_the_stack_with_no_layer": -0.003}, "r2SCAN": {"vacuum_step_hafnia_less_silica_eV": -0.192, "slab_gap_eV": 1.105, "highest_filled_state_shares": {"Si": 0.0, "O": 0.96, "Hf": 0.04, "Ta": 0.0, "Pa": 0.0}, "lowest_empty_state_shares": {"Si": 0.0, "O": 0.09, "Hf": 0.0, "Ta": 0.0, "Pa": 0.91}, "threshold_shift_V": -2.215, "largest_force_left_eV_per_angstrom": 0.118, "dopants": {"Pa": {"effective_coordination_number": 4.96, "oxygen_bond_angstrom": 2.161, "share_of_its_oxygens_on_Si": 0.64, "share_of_its_oxygens_on_Hf": 0.55}, "Ta": {"effective_coordination_number": 4.45, "oxygen_bond_angstrom": 1.9, "share_of_its_oxygens_on_Si": 0.2, "share_of_its_oxygens_on_Hf": 0.7}}, "Si_O_Si_bridges": 42, "oxygens_on_one_Si": 12, "O_O_bonds": 0}, "structure_from_the_learned_potentials": {"cell_angstrom": [10.5, 10.5, 28.0], "elements": "Si O O O O O Si O O O O O Si Si O Si O O O Si O O O Si O Si Si Si O O Si Si O Si Si Si O O O Si Si O Si O O Si O O O O O Si O Si O O O O Si O Si O Si O O O O O O O O O O O O O O O Hf Hf O O O O O Hf Hf Hf Hf O O O O O O O Hf O Hf Hf O Hf O Hf Hf O O O O O Hf O O O O O O Hf O O O Hf O O Hf Hf O Hf O O Hf O Hf Hf O Hf O O O O O O Hf Hf O O Ta O Pa Ta O O O O O Pa O O", "tags": "11011111001111111000010010000111011000100000100000101010101000101110011111122212122121211121221121222221222111211212211212111112221221221112221111111111111111", "positions_angstrom": [[0.402, 0.669, 11.141], [10.13, 9.076, 14.219], [5.498, 1.942, 7.711], [5.123, 7.482, 12.157], [8.359, 0.639, 13.802], [3.315, 7.456, 10.251], [2.308, 6.541, 9.38], [2.936, 8.806, 12.688], [8.62, 5.064, 6.611], [3.021, 6.167, 7.918], [3.65, 1.108, 12.458], [6.263, 5.188, 13.17], [3.902, 8.319, 11.478], [7.139, 1.535, 13.227], [3.863, 5.15, 11.912], [7.757, 4.565, 13.062], [6.217, 5.711, 10.675], [2.45, 4.68, 5.708], [6.457, 4.384, 7.94], [3.416, 8.642, 6.172], [3.221, 0.674, 7.351], [8.322, 5.842, 9.13], [1.993, 8.897, 6.968], [6.089, 3.212, 6.889], [8.545, 5.174, 11.779], [8.752, 9.887, 7.233], [2.376, 6.126, 6.403], [6.188, 8.374, 7.723], [5.011, 3.895, 5.885], [3.882, 1.602, 9.825], [2.215, 5.18, 11.954], [3.424, 0.549, 10.976], [9.232, 0.253, 5.934], [7.808, 6.065, 10.639], [9.874, 4.145, 15.23], [0.744, 7.982, 7.495], [3.233, 3.182, 7.704], [9.786, 8.64, 7.406], [1.021, 7.485, 9.013], [7.53, 5.58, 7.727], [8.826, 3.444, 6.512], [0.48, 1.343, 7.551], [0.002, 1.269, 5.992], [3.533, 9.895, 5.142], [1.864, 5.304, 10.331], [3.462, 3.5, 6.104], [7.404, 2.807, 6.041], [4.726, 8.61, 7.106], [8.807, 0.345, 8.553], [3.287, 2.171, 5.198], [6.83, 7.021, 15.187], [3.953, 1.818, 8.253], [9.704, 10.054, 11.16], [2.821, 0.724, 5.745], [1.657, 3.767, 12.548], [9.991, 2.781, 5.585], [4.25, 1.355, 16.38], [9.069, 2.975, 8.055], [5.3, 5.85, 12.034], [6.768, 6.92, 7.305], [9.789, 1.638, 8.612], [0.836, 6.633, 6.565], [1.144, 2.546, 13.496], [7.237, 9.408, 7.059], [4.397, 9.731, 10.824], [10.35, 1.805, 10.096], [1.532, 6.449, 12.705], [3.229, 7.18, 5.491], [1.272, 0.677, 5.231], [8.1, 7.611, 11.108], [7.692, 2.984, 12.811], [6.412, 8.737, 9.301], [9.171, 6.69, 16.918], [5.788, 9.569, 14.454], [5.974, 1.748, 14.342], [10.065, 5.368, 22.809], [2.008, 5.374, 22.848], [7.576, 3.626, 21.04], [2.439, 3.771, 18.818], [0.86, 0.118, 22.429], [6.758, 0.71, 11.85], [10.102, 3.617, 20.852], [2.009, 8.867, 22.848], [0.765, 4.906, 15.325], [4.81, 5.38, 22.79], [1.943, 1.636, 16.652], [3.44, 8.872, 21.314], [9.755, 3.664, 18.668], [1.364, 8.138, 13.817], [2.279, 9.662, 15.045], [4.811, 1.879, 22.792], [1.66, 7.274, 15.524], [10.102, 7.12, 20.852], [4.851, 7.124, 20.831], [3.441, 1.953, 19.163], [8.752, 1.894, 19.168], [8.693, 5.375, 21.336], [8.572, 4.894, 14.465], [8.693, 1.875, 21.336], [0.86, 7.12, 22.43], [7.578, 7.127, 21.04], [6.101, 0.128, 22.424], [4.81, 8.877, 22.788], [2.423, 8.6, 16.984], [0.862, 3.619, 22.431], [2.322, 0.12, 21.03], [4.85, 3.623, 20.835], [2.442, 0.034, 17.668], [0.996, 8.056, 18.175], [3.692, 5.332, 19.245], [6.103, 3.626, 22.423], [0.852, 4.997, 18.713], [2.852, 3.743, 16.845], [7.25, 5.377, 22.853], [3.702, 8.759, 19.091], [2.325, 3.623, 21.033], [10.065, 8.876, 22.808], [6.321, 8.579, 16.244], [9.192, 3.909, 16.675], [2.012, 1.869, 22.848], [6.115, 1.458, 18.315], [6.103, 7.127, 22.42], [8.757, 5.353, 19.209], [3.448, 6.738, 17.141], [4.679, 7.009, 18.749], [7.527, 5.727, 16.45], [8.259, 9.32, 16.488], [3.442, 1.872, 21.316], [7.253, 1.879, 22.858], [7.574, 0.129, 21.042], [6.179, 2.222, 16.456], [7.25, 8.878, 22.854], [3.441, 5.374, 21.316], [4.443, 0.2, 18.448], [2.322, 7.122, 21.029], [8.692, 8.878, 21.334], [8.796, 8.913, 19.157], [3.594, 5.361, 14.564], [2.209, 2.03, 14.611], [4.849, 0.125, 20.835], [10.07, 1.869, 22.804], [10.101, 0.116, 20.849], [9.846, 7.198, 18.678], [7.875, 0.179, 18.361], [0.185, 0.706, 16.106], [6.22, 9.516, 18.239], [9.263, 10.39, 15.287], [0.908, 2.496, 18.124], [7.631, 9.587, 10.838], [2.53, 5.463, 15.92], [6.339, 4.108, 16.606], [1.865, 0.14, 10.643], [4.404, 9.208, 16.567], [0.654, 1.293, 12.59], [6.322, 6.89, 17.679], [4.078, 0.169, 14.399], [7.936, 1.203, 16.476], [10.238, 2.89, 14.278]]}, "structure_after_r2SCAN": {"cell_angstrom": [10.5, 10.5, 28.0], "elements": "Si O O O O O Si O O O O O Si Si O Si O O O Si O O O Si O Si Si Si O O Si Si O Si Si Si O O O Si Si O Si O O Si O O O O O Si O Si O O O O Si O Si O Si O O O O O O O O O O O O O O O Hf Hf O O O O O Hf Hf Hf Hf O O O O O O O Hf O Hf Hf O Hf O Hf Hf O O O O O Hf O O O O O O Hf O O O Hf O O Hf Hf O Hf O O Hf O Hf Hf O Hf O O O O O O Hf Hf O O Ta O Pa Ta O O O O O Pa O O", "tags": "11011111001111111000010010000111011000100000100000101010101000101110011111122212122121211121221121222221222111211212211212111112221221221112221111111111111111", "positions_angstrom": [[0.361, 0.545, 11.055], [10.029, 8.94, 14.004], [5.498, 1.942, 7.711], [5.111, 7.346, 12.083], [8.216, 0.373, 13.454], [3.274, 7.336, 10.239], [2.251, 6.468, 9.353], [2.963, 8.678, 12.671], [8.62, 5.064, 6.611], [3.021, 6.167, 7.918], [3.581, 0.928, 12.4], [6.211, 5.004, 13.018], [3.889, 8.197, 11.43], [7.028, 1.411, 13.052], [3.824, 5.018, 11.745], [7.715, 4.417, 12.936], [6.197, 5.648, 10.559], [2.45, 4.68, 5.708], [6.457, 4.384, 7.94], [3.416, 8.642, 6.172], [3.221, 0.674, 7.351], [8.351, 5.864, 9.101], [1.993, 8.897, 6.968], [6.089, 3.212, 6.889], [8.515, 5.025, 11.663], [8.752, 9.887, 7.233], [2.376, 6.126, 6.403], [6.188, 8.374, 7.723], [5.011, 3.895, 5.885], [3.855, 1.529, 9.811], [2.173, 5.043, 11.846], [3.374, 0.425, 10.902], [9.232, 0.253, 5.934], [7.787, 5.991, 10.594], [9.816, 3.992, 15.073], [0.744, 7.982, 7.495], [3.233, 3.182, 7.704], [9.786, 8.64, 7.406], [0.998, 7.46, 9.009], [7.53, 5.58, 7.727], [8.826, 3.444, 6.512], [0.48, 1.343, 7.551], [0.002, 1.269, 5.992], [3.533, 9.895, 5.142], [1.791, 5.189, 10.229], [3.462, 3.5, 6.104], [7.404, 2.807, 6.041], [4.726, 8.61, 7.106], [8.807, 0.345, 8.553], [3.287, 2.171, 5.198], [6.83, 6.793, 14.977], [3.953, 1.818, 8.253], [9.646, 9.95, 11.042], [2.821, 0.724, 5.745], [1.613, 3.622, 12.432], [9.991, 2.781, 5.585], [4.21, 1.105, 16.226], [9.069, 2.975, 8.055], [5.258, 5.71, 11.911], [6.768, 6.92, 7.305], [9.789, 1.638, 8.612], [0.836, 6.633, 6.565], [1.104, 2.402, 13.388], [7.237, 9.408, 7.059], [4.349, 9.603, 10.745], [10.36, 1.772, 10.095], [1.506, 6.334, 12.572], [3.229, 7.18, 5.491], [1.272, 0.677, 5.231], [8.071, 7.508, 11.178], [7.671, 2.834, 12.704], [6.469, 8.71, 9.318], [9.163, 6.514, 16.685], [5.87, 9.426, 14.104], [5.871, 1.588, 14.16], [9.967, 5.193, 22.579], [1.91, 5.199, 22.618], [7.478, 3.451, 20.81], [2.332, 3.644, 18.61], [0.762, -0.056, 22.199], [6.61, 0.706, 11.6], [10.004, 3.443, 20.622], [1.911, 8.693, 22.619], [0.71, 4.741, 15.164], [4.711, 5.205, 22.56], [1.88, 1.436, 16.495], [3.342, 8.698, 21.084], [9.656, 3.471, 18.469], [1.281, 8.024, 13.687], [2.123, 9.565, 14.908], [4.713, 1.704, 22.562], [1.607, 7.111, 15.341], [10.004, 6.945, 20.622], [4.753, 6.95, 20.602], [3.343, 1.812, 18.934], [8.679, 1.697, 18.918], [8.595, 5.201, 21.106], [8.544, 4.762, 14.309], [8.594, 1.701, 21.106], [0.762, 6.946, 22.201], [7.48, 6.953, 20.811], [6.003, -0.047, 22.194], [4.712, 8.702, 22.558], [2.374, 8.422, 16.816], [0.763, 3.445, 22.201], [2.224, -0.055, 20.801], [4.752, 3.448, 20.606], [2.445, -0.163, 17.491], [0.934, 7.896, 17.984], [3.607, 5.161, 19.024], [6.004, 3.452, 22.194], [0.745, 4.861, 18.508], [2.81, 3.587, 16.656], [7.152, 5.203, 22.623], [3.698, 8.581, 18.787], [2.226, 3.448, 20.804], [9.967, 8.701, 22.578], [6.292, 8.396, 15.904], [9.102, 3.736, 16.494], [1.913, 1.694, 22.618], [6.077, 1.329, 18.152], [6.004, 6.953, 22.191], [8.633, 5.171, 18.953], [3.4, 6.55, 16.936], [4.633, 6.81, 18.529], [7.493, 5.548, 16.326], [8.252, 9.144, 16.237], [3.343, 1.698, 21.087], [7.154, 1.704, 22.628], [7.476, -0.046, 20.812], [6.082, 2.053, 16.275], [7.151, 8.704, 22.624], [3.342, 5.2, 21.086], [4.386, 0.112, 18.333], [2.223, 6.948, 20.799], [8.594, 8.704, 21.105], [8.68, 8.725, 18.912], [3.533, 5.171, 14.343], [2.153, 1.895, 14.504], [4.751, -0.049, 20.605], [9.971, 1.695, 22.575], [10.002, -0.059, 20.619], [9.788, 7.004, 18.456], [7.817, -0.016, 18.11], [0.092, 0.525, 15.952], [6.102, 9.422, 17.802], [9.176, 10.28, 15.062], [0.824, 2.349, 17.905], [7.554, 9.462, 11.027], [2.49, 5.288, 15.713], [6.279, 3.932, 16.403], [1.818, 0.004, 10.54], [4.316, 8.876, 15.987], [0.626, 1.115, 12.52], [6.277, 6.754, 17.465], [4.029, -0.132, 14.273], [7.836, 1.035, 16.186], [10.168, 2.719, 14.138]]}, "run_times": ["melt and quench of 2 cells with the learned potential PET-MAD, 64 runs (158 atoms): 1,996 to 6,061 s each on 4 vCPUs (AMD EPYC, Intel Xeon).", "r²SCAN relaxation, 128 runs (158 atoms): 222 to 3,724 s each on 16 vCPUs (AMD EPYC, Intel Xeon).", "HSE06 single point, 4 runs (158 atoms): 370 to 707 s each on 16 vCPUs (AMD EPYC, Intel Xeon)."]}